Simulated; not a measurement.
{"formula": "YbAs", "space_group": "Fm-3m", "property": "relaxed structure and ground state", "method": {"name": "r²SCAN-L", "program": "VASP 6.6.1", "in_general": "The crystal is relaxed with density functional theory in VASP, a plane-wave PAW code, using r²SCAN-L, a meta-GGA functional that takes the density's Laplacian in place of the orbitals' kinetic energy, with spin. DFT starts from a learned potential's guess (PET-MAD or PET-OMat) where that lies near the starting structure, and from the starting structure too where the guess goes far. A few collinear magnetic orders are tried wherever a moment survives, and the relaxation keeps the starting symmetry unless such an order lowers it. All this is at 0 K, for perfectly ordered crystals, without zero-point energy, spin–orbit coupling, a Hubbard U or long-range dispersion forces. VASP gives the energies, forces and stresses, and our own optimiser moves the atoms and the cell, with the stress corrected for the finite cutoff. With moments it converges badly in VASP at these settings. In our tests on 16 small magnets a tenth of its runs failed, and only four crystals had a result after four or more hours on 16 CPUs. Four elements that it doesn't take here converged in it to energies that seem too low by over 0.1 eV per atom, and a compound could do the same.", "caveats": ["In our tests this functional took one or more elements, which it isn't run on, to energies that seem too low by over 0.1 eV per atom. A compound could do the same."]}, "values": {"volume_Å3_per_atom": 24.35, "density_g_per_cm3": 8.45, "formation_energy_eV_per_atom": -1.299, "band_gap_eV": 0.0, "magnetic_order": "none"}, "structure": {"cell": {"a": 5.797}, "sites": [["Yb", "4a", 0, 0, 0], ["As", "4b", 0.5, 0.5, 0.5]], "relaxed_in": "r²SCAN-L", "starting_structure": "a measured one from the Crystallography Open Database", "before_relaxation": {"space_group": "Fm-3m", "cell": {"a": 5.698}, "sites": [["Yb", "4a", 0, 0, 0], ["As", "4b", 0.5, 0.5, 0.5]]}}, "measured": ["Measured at an unlisted temperature: a = 5.698 Å (Wyckoff, Crystal Structures, volume 1, 1963; COD 9008770). The relaxed volume is 5.3% larger."], "notes_on_the_results": {"notes": ["Relaxed YbAs: space group Fm-3m, 2 atoms in the primitive cell, 24.35 Å³ per atom, 8.45 g/cm³", "Neighbours: Yb has 6 As at 2.90 Å [YbAs₆ octahedron]. As has 6 Yb at 2.90 Å.", "Formation energy: −1.299 eV per atom, from fcc Yb (space group Fm-3m) and grey As (space group R-3m).", "Yb's 4f electrons are in the valence. Functionals often place such levels poorly, and we haven't tested r²SCAN-L on them.", "Magnetism: no moments. No lower state came from starting with parallel spins.", "Band gap (r²SCAN-L): none, so it is a metal. The density of states at the Fermi level, averaged over about 0.1 eV, is 1.67 per eV per atom."]}, "run_times": {"this_calculation": ["VASP, r²SCAN-L single point, 3 runs (2 atoms, light settings): from 34 s (9×9×9 k-mesh) to 7.7 min (9×9×9 k-mesh, spin-polarised) on 4 vCPUs, summing to 9.3 min.", "The learned potential PET-OMat, finite-difference Hessian to precondition DFT's relaxation, 2 runs (2 atoms): 7 to 12 s each on 4 vCPUs.", "VASP, r²SCAN-L relaxation (2 atoms, 1,024 k-points, 4 steps): 12 min on 4 vCPUs (Intel Xeon).", "VASP, r²SCAN-L relaxation (2 atoms, 13×13×13 k-mesh, 3 steps): 14 min on 16 vCPUs (AMD EPYC).", "VASP, r²SCAN-L single point with band energies (2 atoms, 1,024 k-points, bands at 96 k-points): 2.0 min on 4 vCPUs (Intel Xeon).", "Together these used 5.3 vCPU-hours."]}}